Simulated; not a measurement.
{"formula": "Pt8Al2Sb", "space_group": "C2/m", "property": "relaxed structure and formation energy", "method": {"name": "r²SCAN", "program": "our DFT code", "known_error": "On alloys and other crystals with few anions or none in our tests, it missed measured formation enthalpies by 0.05 eV per atom and volumes by 1.5% on average. Its competing phases and elements may have used any of our builds. Put on one zero, their energies agreed within 0.13 meV per atom in nine of ten, but about one magnetic run in fifty ended in another state."}, "notes": ["The values with spin–orbit coupling rest on a further run, with no atom moved. All the others leave it out. In our tests on six compounds, our DFT code and VASP differed by 0.01 eV per atom on average in the coupling's effect on the formation energy.", "The hull is built from a list of measured and predicted phases of these elements, in the same method. Most of those were relaxed by a learned potential and then loosely by DFT, which in a few left the potential's cell as it was.", "In our tests the cohesive energies of 22 transition metals missed by 0.4 eV per atom on average, and a compound carries its elements' errors in proportion.", "The states at the Fermi level are averaged over about 0.1 eV.", "A label such as Pt1 counts that element's sites, in the structure's order.", "The formation energy is relative to fcc Pt, fcc Al and rhombohedral Sb.", "Our list of phases has no other structure of this formula, so none was compared."], "structure": {"cell": {"a": 14.083, "b": 3.908, "c": 6.476, "beta": 103.91}, "sites": [["Pt", "4i", 0.0996, 0, 0.492], ["Pt", "4i", 0.1766, 0, 0.9459], ["Pt", "4i", 0.3286, 0, 0.7327], ["Pt", "4i", 0.4676, 0, 0.2638], ["Al", "4i", 0.2909, 0, 0.3267], ["Sb", "2a", 0, 0, 0]], "relaxed_in": "r²SCAN", "before_relaxation": {"source": "a guess, made by putting other elements into a known structure and scaling its cell", "space_group": "C2/m", "cell": {"a": 14.321, "b": 4.143, "c": 6.281, "beta": 108.37}, "sites": [["Pt", "4i", 0.1002, 0, 0.4696], ["Pt", "4i", 0.1754, 0, 0.9398], ["Pt", "4i", 0.3246, 0, 0.743], ["Pt", "4i", 0.4652, 0, 0.2543], ["Al", "4i", 0.298, 0, 0.3277], ["Sb", "2a", 0, 0, 0]]}}, "values": {"formation_energy_eV_per_atom": -0.533, "energy_above_hull_meV_per_atom": 98, "cohesive_energy_eV_per_atom": 5.55, "band_gap_eV": 0.0, "states_at_fermi_level_per_eV_per_atom": 0.46, "unenhanced_sommerfeld_coefficient_mJ_per_K2_per_mol_of_atoms": 1.08, "density_g_per_cm3": 16.67, "volume_Å3_per_atom": 15.73, "magnetic_order": "none", "formation_energy_with_spin_orbit_eV_per_atom": -0.491, "band_gap_with_spin_orbit_eV": 0.0, "states_at_fermi_level_with_spin_orbit_per_eV_per_atom": 0.49, "dimensions_of_bonding": 3, "is_polar": false, "nearest_neighbours_Å": {"Pt–Al": 2.55, "Pt–Sb": 2.59}, "neighbours": {"Pt1": "3 Al (2 at 2.59 and 1 at 3.13 Å), 8 Pt at 2.77 to 2.88 Å and 1 Sb at 3.16 Å", "Pt2": "1 Sb at 2.59 Å, 3 Al (1 at 2.60 and 2 at 2.74 Å) and 8 Pt at 2.81 to 2.91 Å [distorted cuboctahedron]", "Pt3": "3 Al at 2.55 Å, 6 Pt at 2.77 to 2.87 Å and 2 Sb at 3.26 Å [1 more Pt at 3.23 Å]", "Pt4": "1 Al at 2.62 Å, 2 Sb at 2.71 Å and 8 Pt at 2.82 to 2.97 Å", "Al": "10 Pt (9 at 2.55 to 2.74 and 1 at 3.13 Å)", "Sb": "12 Pt (6 at 2.59 to 2.71 and 6 at 3.16 to 3.26 Å) [distorted cuboctahedron]"}, "shortest_distances_of_other_pairs_Å": {"Al–Al": 3.38, "Sb–Sb": 3.91}, "lowest_mixture_of_other_formulas": [{"formula": "Pt5AlSb", "space_group": "P4/mmm", "share_of_atoms": 0.636, "formation_energy_eV_per_atom": -0.571, "structure_is_by_analogy": true}, {"formula": "Pt3Al", "space_group": "P4/mbm", "share_of_atoms": 0.364, "formation_energy_eV_per_atom": -0.736, "structure_is_from": "the Materials Project"}], "energy_above_that_mixture_meV_per_atom": 98}, "notes_on_the_results": {"notes": ["DFT reaches this structure both by itself and after a learned potential has taken the relaxation's first steps. No distortion of lower symmetry was looked for, except any that an order of spins or orbitals brings, so the crystal may be unstable against one.", "No lower state came from starting with parallel spins."]}, "run_times": {"relaxation_and_ground_state": ["The learned potential PET-MAD, first guess at the structure, which DFT may not use (11 atoms): 11 s on 4 vCPUs (Intel Xeon).", "Our DFT code, r²SCAN single point, 3 runs (11 atoms): from 23 s (200 k-points, light settings) to 31 s (72 k-points, spin-polarised) on 4 vCPUs (Intel Xeon), summing to 84 s.", "Our DFT code, r²SCAN single point, 3 runs (11 atoms): from 11 s (200 k-points, spin-polarised, light settings) to 30 s (600 k-points) on 16 vCPUs (Intel Xeon), summing to 56 s.", "Our DFT code, r²SCAN relaxation, 4 runs (11 atoms): from 11 s to 37 s (both of those: 225 k-points, 9 steps) on 16 vCPUs, summing to 76 s.", "Our DFT code, r²SCAN single point with band energies (11 atoms, 240 k-points, bands at 366 k-points): 21 s on 16 vCPUs (Intel Xeon).", "Our DFT code, r²SCAN single point with density of states (11 atoms, 120 k-points, 960-point k-mesh for the density of states): 18 s on 16 vCPUs (Intel Xeon).", "Our DFT code, r²SCAN+SOC single point with density of states (11 atoms, 120 k-points, 960-point k-mesh for the density of states): 67 s on 16 vCPUs (Intel Xeon).", "Together these used 70 vCPU-minutes."]}}